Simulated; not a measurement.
{"material": "amorphous SiO₂/largely crystalline HfO₂ with an oxide layer of 75% Mg and 25% Y", "family": "dipole layers between amorphous silica and largely crystalline hafnia", "design": {"dopant": "Mg", "codopant": "Y", "share": 25}, "added_cations_1e14_per_cm2": {"Mg": 5.44, "Y": 1.81}, "method": "Learned potentials made this structure. NEP89 quenched the two films, and PET-MAD relaxed them, and then, with every mass set to 25 u, melted the middle of the stack at 5000 K, held it at 3200 K for 4.5 ps, cooled it to 1400 K in 9 ps and then to 100 K, and relaxed it. r²SCAN at 500 eV (PAW, Γ point, dipole correction) then relaxed it for up to 12 steps, towards 0.12 eV/Å. Atoms tagged 0 stayed where the potentials put them, and those tagged 2 moved as one body. The undoped stacks' and crystalline oxides' values were calculated beforehand in the DFT code, with the same PAW files. A threshold shift is the vacuum step of a blank, which is the same stack with a layer of HfO₂, less this stack's.", "check_against_measurements": "This method missed its check: for six elements, differences between mean shifts were 0.32 V off, where 0.25 was allowed and predicting no change gives 0.44. That supports a large change's direction, and not its size. The other quantities are unchecked. Measured with Y alone, in other stacks: −0.14 V for 0.1 nm of its oxide, and −0.22 V for 0.7 nm (Zheng et al., IEEE Transactions on Electron Devices, 2022).", "limits": "There is no silicon channel, gate metal or fixed charge, and the layer was put at the interface by hand. The potentials have no explicit long-range electrostatics. PET-MAD's energies favour large dipoles more than r²SCAN's do, so it probably exaggerates differences between layers. The slab's free faces can set its gap. The melt's height is fixed by an assumed volume for each oxide, which the added thickness mostly repeats.", "note": "This is one small glass. Its step scatters from glass to glass by 0.6 to 1.2 V, depending on the layer, so only the mean of many is a prediction. A state's shares are as the DFT code divides it among the atoms, and another division would give other shares.", "zero_of_the_shifts": "The blank only adds HfO₂ to HfO₂, which should shift nothing, yet its vacuum step lies 0.26 ± 0.05 V from that of the stack with no layer, for an unknown cause. So the zero of these shifts is unsure by about that much, and those from the blank were mostly more negative than the measured ones.", "threshold_shift_of_all_cells_V": {"mean": -0.3, "standard_error": 0.068, "cells": 128, "mean_from_the_stack_with_no_layer": -0.035}, "r2SCAN": {"vacuum_step_hafnia_less_silica_eV": -1.326, "slab_gap_eV": 4.009, "highest_filled_state_shares": {"O": 0.94, "Si": 0.01, "Hf": 0.03, "Mg": 0.01, "Y": 0.01}, "lowest_empty_state_shares": {"O": 0.4, "Si": 0.0, "Hf": 0.6, "Mg": 0.0, "Y": 0.0}, "threshold_shift_V": -0.223, "largest_force_left_eV_per_angstrom": 0.073, "dopants": {"Mg": {"effective_coordination_number": 4.07, "oxygen_bond_angstrom": 2.034, "share_of_its_oxygens_on_Si": 0.65, "share_of_its_oxygens_on_Hf": 0.4}, "Y": {"effective_coordination_number": 4.62, "oxygen_bond_angstrom": 2.225, "share_of_its_oxygens_on_Si": 0.4, "share_of_its_oxygens_on_Hf": 0.8}}, "Si_O_Si_bridges": 40, "oxygens_on_one_Si": 16, "O_O_bonds": 0}, "structure_from_the_learned_potentials": {"cell_angstrom": [10.5, 10.5, 29.0], "elements": "O O Si O O O O O O O Si O O O Si Si O O Si Si O O Si Si O O Si O Si Si O Si Si Si Si Si O Si Si O Si O Si O O O O O Si O O O O O O Si O O O O O O O Si O O Si O O O O O Hf O O Hf O O O O O Hf Hf Hf O Hf O O O O Hf O O O Hf O O Hf Hf O O O O O O O Hf O O O Hf Hf Hf O O O O O O O O Hf O O O Hf Hf Hf O Hf O Hf O O Hf O O O O Hf Hf Hf O O Mg Mg Y O Y O O Mg Mg O O Mg O O O O Mg", "tags": "01011101001011010000100101111100011100000000010100001111011111011111100021121221221111222221221111221121121221112112212122112112122221121122122111111111111111111", "positions_angstrom": [[8.918, 8.432, 8.666], [3.307, 10.39, 12.583], [9.775, 1.052, 7.432], [7.911, 10.252, 10.537], [0.309, 7.143, 13.44], [5.62, 0.544, 11.452], [4.837, 8.443, 8.264], [2.35, 5.284, 12.643], [6.283, 1.078, 8.88], [0.777, 1.049, 6.845], [4.992, 6.471, 17.731], [5.702, 6.305, 5.835], [7.328, 7.663, 10.808], [4.882, 6.768, 10.27], [7.134, 6.383, 6.708], [2.449, 9.762, 11.363], [3.78, 4.45, 5.58], [2.109, 9.531, 5.72], [1.842, 8.138, 6.561], [5.511, 2.351, 8.234], [3.564, 5.563, 17.918], [2.535, 3.349, 7.534], [4.111, 5.93, 6.231], [7.94, 4.003, 10.703], [6.579, 3.515, 8.011], [1.931, 8.255, 11.759], [0.558, 1.297, 10.16], [5.035, 1.705, 13.8], [0.356, 7.614, 11.824], [8.45, 8.696, 10.257], [4.159, 5.885, 7.855], [8.142, 3.76, 7.733], [2.794, 3.078, 9.103], [0.754, 2.198, 12.904], [3.025, 3.962, 11.985], [1.249, 7.482, 14.783], [8.94, 2.442, 7.132], [2.239, 0.499, 6.418], [9.228, 8.556, 7.075], [8.087, 7.658, 6.306], [5.133, 6.892, 8.698], [8.111, 5.044, 6.708], [3.501, 2.99, 6.269], [4.367, 2.756, 9.303], [4.866, 2.257, 6.76], [0.035, 2.234, 11.347], [2.849, 6.98, 5.912], [6.73, 5.077, 10.853], [3.508, 9.333, 8.593], [3.264, 0.193, 7.699], [6.653, 6.576, 8.25], [2.259, 8.384, 8.13], [5.45, 6.712, 12.69], [2.313, 2.581, 12.542], [4.576, 3.945, 12.407], [4.851, 0.391, 12.865], [0.204, 7.961, 6.618], [2.602, 4.097, 10.365], [7.358, 2.449, 10.794], [3.509, 9.649, 10.154], [4.683, 7.188, 16.315], [8.635, 0.941, 16.17], [8.663, 4.085, 9.244], [6.804, 0.976, 10.433], [0.194, 6.345, 10.948], [8.908, 4.308, 11.914], [6.188, 6.543, 11.294], [1.837, 1.845, 9.394], [1.104, 10.443, 10.851], [9.102, 10.183, 6.823], [2.8, 1.732, 5.487], [9.939, 0.973, 9.052], [10.3, 7.912, 23.086], [7.589, 9.705, 17.625], [5.434, 9.82, 13.951], [6.8, 2.665, 23.089], [1.5, 4.742, 19.636], [1.553, 3.958, 23.46], [3.3, 1.189, 21.699], [8.644, 7.87, 19.436], [10.298, 9.164, 21.503], [3.3, 2.663, 23.087], [4.476, 2.186, 16.686], [10.402, 8.777, 19.469], [2.839, 2.342, 18.407], [6.97, 8.97, 19.327], [8.55, 1.519, 23.513], [3.3, 6.44, 21.701], [6.801, 6.439, 21.7], [8.548, 9.208, 23.461], [8.55, 5.327, 21.988], [0.081, 2.011, 18.457], [10.301, 6.442, 21.697], [1.549, 1.517, 23.511], [1.715, 0.767, 17.841], [7.796, 1.619, 13.479], [2.741, 1.112, 16.152], [10.075, 3.872, 19.234], [3.3, 7.913, 23.088], [5.05, 1.517, 23.512], [1.668, 10.276, 19.819], [8.133, 2.856, 18.644], [10.299, 1.191, 21.7], [5.052, 10.062, 19.85], [7.436, 4.551, 14.505], [5.051, 6.767, 23.513], [5.625, 3.669, 14.122], [6.799, 9.163, 21.504], [10.299, 3.914, 21.506], [6.406, 5.572, 17.768], [8.771, 1.003, 18.113], [6.878, 0.705, 14.99], [6.801, 7.912, 23.088], [8.471, 10.472, 19.894], [0.333, 0.777, 13.458], [5.046, 3.958, 23.461], [8.546, 3.959, 23.463], [2.958, 9.569, 17.669], [6.8, 1.19, 21.701], [5.201, 3.058, 18.471], [8.552, 6.767, 23.513], [5.05, 0.077, 21.988], [5.294, 0.361, 16.454], [8.508, 5.032, 19.908], [3.3, 3.913, 21.503], [3.428, 4.009, 19.336], [6.717, 4.158, 19.337], [1.549, 0.078, 21.985], [5.032, 5.12, 19.985], [5.05, 5.328, 21.988], [5.049, 9.207, 23.461], [8.548, 0.078, 21.988], [6.8, 3.912, 21.505], [10.351, 9.997, 17.811], [3.418, 8.907, 19.429], [1.548, 9.208, 23.459], [10.099, 4.964, 17.638], [8.706, 7.375, 16.252], [3.3, 9.162, 21.504], [10.3, 2.663, 23.089], [9.216, 9.208, 16.014], [1.549, 5.328, 21.988], [1.549, 6.767, 23.513], [5.132, 7.682, 18.861], [3.349, 5.846, 15.531], [3.484, 6.917, 12.535], [3.912, 9.376, 15.628], [2.84, 7.662, 14.331], [8.255, 5.407, 16.376], [9.671, 8.721, 11.428], [0.13, 3.477, 13.676], [8.688, 3.333, 13.562], [0.249, 4.976, 12.303], [8.213, 9.628, 14.395], [1.487, 7.638, 19.128], [9.09, 0.115, 12.934], [4.2, 4.04, 15.463], [1.442, 6.301, 15.899], [0.633, 8.82, 15.442], [6.297, 2.564, 15.808], [1.317, 6.066, 17.872]]}, "structure_after_r2SCAN": {"cell_angstrom": [10.5, 10.5, 29.0], "elements": "O O Si O O O O O O O Si O O O Si Si O O Si Si O O Si Si O O Si O Si Si O Si Si Si Si Si O Si Si O Si O Si O O O O O Si O O O O O O Si O O O O O O O Si O O Si O O O O O Hf O O Hf O O O O O Hf Hf Hf O Hf O O O O Hf O O O Hf O O Hf Hf O O O O O O O Hf O O O Hf Hf Hf O O O O O O O O Hf O O O Hf Hf Hf O Hf O Hf O O Hf O O O O Hf Hf Hf O O Mg Mg Y O Y O O Mg Mg O O Mg O O O O Mg", "tags": "01011101001011010000100101111100011100000000010100001111011111011111100021121221221111222221221111221121121221112112212122112112122221121122122111111111111111111", "positions_angstrom": [[8.918, 8.432, 8.666], [3.236, 10.168, 12.566], [9.775, 1.052, 7.432], [7.918, 10.22, 10.585], [0.295, 6.846, 13.18], [5.549, 0.502, 11.393], [4.837, 8.443, 8.264], [2.568, 5.078, 12.772], [6.283, 1.078, 8.88], [0.777, 1.049, 6.845], [4.819, 5.883, 17.366], [5.702, 6.305, 5.835], [7.278, 7.644, 10.773], [4.855, 6.737, 10.27], [7.134, 6.383, 6.708], [2.381, 9.643, 11.306], [3.78, 4.45, 5.58], [2.109, 9.531, 5.72], [1.842, 8.138, 6.561], [5.511, 2.351, 8.234], [3.419, 5.001, 17.681], [2.535, 3.349, 7.534], [4.111, 5.93, 6.231], [7.928, 3.968, 10.688], [6.579, 3.515, 8.011], [1.893, 8.1, 11.544], [0.582, 1.272, 10.134], [4.877, 1.372, 13.838], [0.359, 7.402, 11.597], [8.422, 8.649, 10.229], [4.159, 5.885, 7.855], [8.142, 3.76, 7.733], [2.794, 3.078, 9.103], [0.77, 2.086, 12.869], [3.126, 3.754, 11.986], [1.225, 7.211, 14.523], [8.94, 2.442, 7.132], [2.239, 0.499, 6.418], [9.228, 8.556, 7.075], [8.087, 7.658, 6.306], [5.133, 6.892, 8.698], [8.111, 5.044, 6.708], [3.501, 2.99, 6.269], [4.367, 2.756, 9.303], [4.866, 2.257, 6.76], [0.068, 2.223, 11.314], [2.849, 6.98, 5.912], [6.725, 5.046, 10.796], [3.508, 9.333, 8.593], [3.264, 0.193, 7.699], [6.653, 6.576, 8.25], [2.259, 8.384, 8.13], [5.445, 6.613, 12.668], [2.347, 2.402, 12.518], [4.692, 3.628, 12.305], [4.794, 0.151, 12.784], [0.204, 7.961, 6.618], [2.603, 4.045, 10.414], [7.354, 2.413, 10.792], [3.493, 9.633, 10.145], [4.526, 6.602, 15.956], [8.618, 0.505, 15.964], [8.663, 4.085, 9.244], [6.782, 0.946, 10.439], [0.286, 6.114, 10.734], [8.885, 4.247, 11.913], [6.19, 6.492, 11.281], [1.87, 1.812, 9.385], [1.063, 10.387, 10.815], [9.102, 10.183, 6.823], [2.8, 1.732, 5.487], [9.939, 0.973, 9.052], [10.196, 7.242, 22.772], [7.491, 9.186, 17.284], [5.465, 9.507, 13.707], [6.695, 1.994, 22.774], [1.407, 4.136, 19.397], [1.448, 3.287, 23.146], [3.195, 0.518, 21.384], [8.519, 7.26, 19.025], [10.194, 8.493, 21.188], [3.195, 1.992, 22.772], [4.344, 1.723, 16.354], [10.283, 8.165, 19.14], [2.741, 1.786, 18.028], [6.857, 8.388, 18.968], [8.446, 0.848, 23.198], [3.195, 5.769, 21.386], [6.696, 5.768, 21.386], [8.444, 8.537, 23.146], [8.446, 4.656, 21.673], [0.019, 1.45, 18.2], [10.196, 5.771, 21.382], [1.444, 0.846, 23.196], [1.635, 0.186, 17.507], [7.644, 1.475, 13.395], [2.674, 0.524, 15.821], [10.005, 3.314, 18.94], [3.196, 7.242, 22.773], [4.945, 0.846, 23.198], [1.57, 9.664, 19.507], [8.056, 2.261, 18.43], [10.195, 0.52, 21.385], [4.955, 9.435, 19.544], [7.453, 4.246, 14.451], [4.946, 6.096, 23.198], [5.729, 3.268, 14.036], [6.694, 8.492, 21.189], [10.194, 3.243, 21.192], [6.253, 5.02, 17.464], [8.72, 0.458, 17.905], [6.846, 0.334, 14.878], [6.697, 7.241, 22.773], [8.376, 9.816, 19.594], [0.236, 0.689, 13.382], [4.941, 3.287, 23.146], [8.442, 3.288, 23.148], [2.89, 9.017, 17.365], [6.696, 0.519, 21.386], [5.081, 2.482, 18.188], [8.448, 6.096, 23.198], [4.945, -0.594, 21.673], [5.255, -0.064, 16.232], [8.405, 4.457, 19.572], [3.195, 3.242, 21.188], [3.324, 3.422, 19.04], [6.6, 3.57, 19.012], [1.444, -0.593, 21.671], [4.929, 4.508, 19.689], [4.945, 4.657, 21.674], [4.944, 8.536, 23.146], [8.444, -0.592, 21.673], [6.695, 3.241, 21.19], [10.265, 9.44, 17.531], [3.303, 8.293, 19.111], [1.443, 8.537, 23.144], [10.109, 4.422, 17.348], [8.791, 6.959, 15.91], [3.195, 8.491, 21.189], [10.195, 1.992, 22.774], [9.174, 8.813, 15.696], [1.444, 4.657, 21.674], [1.444, 6.096, 23.198], [4.997, 7.1, 18.494], [3.233, 5.378, 14.866], [3.524, 6.801, 12.276], [3.897, 8.935, 15.371], [2.775, 7.472, 14.029], [8.233, 5.06, 16.286], [9.69, 8.54, 11.297], [0.171, 3.377, 13.633], [8.724, 3.122, 13.479], [0.246, 4.841, 12.221], [8.189, 9.338, 14.09], [1.384, 7.055, 18.801], [9.023, 0.007, 12.778], [4.177, 3.631, 15.24], [1.425, 5.976, 15.558], [0.599, 8.554, 15.141], [6.291, 2.176, 15.721], [1.324, 5.517, 17.497]]}, "run_times": ["melt and quench of 2 cells with the learned potential PET-MAD, 64 runs (161 atoms): 2,203 to 5,291 s each on 4 vCPUs (AMD EPYC, Intel Xeon).", "r²SCAN relaxation, 128 runs (161 atoms): 107 to 1,640 s each on 16 vCPUs (AMD EPYC, Intel Xeon).", "HSE06 single point, 4 runs (161 atoms): 355 to 599 s each on 16 vCPUs (AMD EPYC)."]}